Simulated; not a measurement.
{"formula": "YCrGeO5", "space_group": "Pbam", "property": "magnetic ground state among collinear orders", "method": {"name": "r²SCAN+U (U = 1 eV on Cr)", "program": "dft", "known_error": "On oxides and halides with a U in our tests, it told rightly whether a magnet has a net moment or is an antiferromagnet in 158 of 184, missed measured ordered moments by 0.3 μB on average, and gave an order to 10 of 11 that really have none. Its competing phases and elements may have used one too. Put on one zero, their energies agreed within 0.13 meV per atom in nine of ten, but about one magnetic run in fifty ended in another state."}, "notes": ["The moments are spins alone, and a site's is that within a sphere whose radius is about 0.4 of its atom's shortest bond.", "In our tests on oxides, the gap in r²SCAN with a U missed measured ones by 0.5 eV on average, and was about as often too wide as too narrow."], "caution": "Some of these results are doubtful; see the notes after them.", "values": {"magnetic_order": "antiferromagnetic", "kind_of_order_is_decided_in_this_method": true, "net_moment_μB_per_formula_unit": 0.0, "site_moments_μB": {"Cr": [2.37, -2.37]}, "list_of_orders": [{"order": "the ground state's order (spins opposed in all of the Cr–Cr pairs at 2.86 Å, all at 2.87 Å, none at 5.58 Å and none at 7.33 Å)", "energy_meV_per_magnetic_atom": -33}, {"order": "spins opposed in all of the Cr–Cr pairs at 2.86 Å, all at 2.87 Å, half at 5.58 Å and all at 7.33 Å", "energy_meV_per_magnetic_atom": -33}, {"order": "spins opposed in all of the Cr–Cr pairs at 2.86 Å, all at 2.87 Å, half at 5.58 Å and none at 7.33 Å", "energy_meV_per_magnetic_atom": -33}, {"order": "spins opposed in all of the Cr–Cr pairs at 2.86 Å, all at 2.87 Å, all at 5.58 Å and none at 7.33 Å", "energy_meV_per_magnetic_atom": -32}, {"order": "parallel spins", "energy_meV_per_magnetic_atom": 0}]}, "structure": {"cell": {"a": 7.365, "b": 8.424, "c": 5.688}, "sites": [["Y", "4g", 0.1447, 0.3259, 0], ["Cr", "4e", 0, 0, 0.2522], ["Ge", "4h", 0.1136, 0.644, 0.5], ["O", "4f", 0, 0.5, 0.2872], ["O", "4g", 0.1693, 0.0556, 0], ["O", "4h", 0.1622, 0.0768, 0.5], ["O", "8i", 0.1056, 0.783, 0.252]], "relaxed_in": "r²SCAN+U (U = 1 eV on Cr)", "starting_structure": "a calculated one from the Materials Project"}, "ground_state": {"method": "r²SCAN+U", "program": "dft", "energy_above_hull_meV_per_atom": 0}, "notes_on_the_results": {"notes": ["By their coarse meshes of k-points, the list's energies can be several meV off.", "Spins are opposed in all of the Cr–Cr pairs at 2.82 Å and in all at 2.87 Å. The spins form alternating (001) layers, 2.9 Å apart.", "This is the lowest state found from 18 collinear starts. The list's distances and energies, per Cr, are from rougher runs with fewer k-points, on the structure relaxed from parallel spins. With the two compared states relaxed and with the full k-points, this state lies 38 meV per Cr below parallel spins. The list leaves out further states, from −28 up."]}}